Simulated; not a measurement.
{"formula": "V2WFe", "space_group": "P4/mmm", "property": "plasma frequency and Fermi velocity", "method": {"name": "r²SCAN", "program": "The DFT code and BoltzTraP2 26.3.1", "known_error": "In our tests on 28 metals, its plasma frequencies missed the measured ones by 13% in the median and were mostly too high, most of all in the magnets Fe and FeSn, at 1.7 and 2.6 times the measured."}, "notes": ["BoltzTraP2 interpolated the bands from 816 irreducible k-points. The sums over the Fermi surface are at 300 K, without spin–orbit coupling. The plasma frequency is Drude's, unscreened. All electrons are taken to have one mean free path λ, which isn't calculated. Correlations that make electrons heavier are left out.", "These are the figures of the magnetic order that is given, and can change much with that order.", "The remaining notes are on the crystal's structure and ground state.", "r²SCAN puts the magnetic metals Cr, Fe and Co too low in energy beside many of their compounds, so one that has been made can seem unstable, most of all where that element is among its competing phases.", "r²SCAN can give a metal moments that are too large, or that the real one lacks, and can choose the wrong order."], "structure": {"cell": {"a": 3.028, "c": 5.923}, "sites": [["V", "2g", 0, 0, 0.2564], ["W", "1c", 0.5, 0.5, 0], ["Fe", "1d", 0.5, 0.5, 0.5]], "relaxed_in": "r²SCAN", "starting_structure": "a calculated one from the Alexandria database"}, "values": {"plasma_frequency_eV": 4.93, "rms_fermi_velocity_1e5_m_per_s": 4.48, "resistivity_times_mean_free_path_1e-16_ohm_m2": 10.1, "lowest_plasma_frequency_eV": 4.86, "highest_plasma_frequency_eV": 4.97, "resistivity_times_mean_free_path_along_best_axis_1e-16_ohm_m2": 9.66, "resistivity_times_mean_free_path_along_worst_axis_1e-16_ohm_m2": 11.2, "spin_polarisation_of_current_percent": -21}, "ground_state": {"method": "r²SCAN", "program": "dft", "energy_above_hull_meV_per_atom": 54, "magnetic_order": "ferrimagnetic"}, "notes_on_the_results": {"notes": ["The plasma frequency is 4.97 eV in the ab plane and 4.86 along c, with a root mean square of 4.93.", "The resistivity times λ is 9.66 × 10⁻¹⁶ Ω m² in the ab plane and 11.2 along c, with a harmonic mean of 10.1.", "The mean plasma frequency is 3.11 eV for the majority spin and 3.83 eV for the minority spin, which add in squares. In these sums the two spins have 0.41 and 0.23 states per eV and atom, with root-mean-square velocities of 3.52 and 5.82 × 10⁵ m/s. With one relaxation time, the current's spin polarisation is 21%, in favour of the minority spin."]}, "run_times": {"this_property": ["r²SCAN single point with band energies, 5 runs (4 atoms, 3,872 k-points, spin-polarised): from 9 s to 15 s (both of those: bands at 320 k-points) on 16 vCPUs (AMD EPYC), summing to 62 s.", "BoltzTraP2, band interpolation and Boltzmann transport, 3 runs (4 atoms): from 13 s (11 bands, 135 irreducible k-points) to 21 s (11 bands, 816 irreducible k-points) on 4 vCPUs (AMD EPYC), summing to 52 s.", "Together these used 20 vCPU-minutes."]}}